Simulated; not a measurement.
{"formula": "CeRuIn", "space_group": "C2/m", "property": "Mössbauer parameters", "of": {"nucleus": "99Ru"}, "method": {"name": "r²SCAN", "program": "dft", "known_error": "In our tests its isomer shifts missed 11 measured ones by 0.06 mm/s on average, of a range of 1.9."}, "notes": ["The parameters are for atoms at rest. Velocities are for the γ ray of 89.4 keV. The coupling is eQVzz, for the excited level's tabulated quadrupole moment Q of +231 mb (Stone, IAEA, INDC(NDS)-0833, 2021).", "The isomer shift is against Ru metal, from the density at the nucleus by a straight line that is fitted to the measured shifts of 11 sites. Four of those are complex ions, which we calculated in salts of our own choice. We haven't compared this nucleus's calculated couplings with measured ones.", "Spin–orbit coupling is left out, which can move the gradients at and beside Ce and In. In our tests it moved some heavy elements' by next to nothing, and Bi's in Bi₂Se₃ by over half.", "The remaining notes are on the crystal's structure and ground state.", "r²SCAN leaves the 4f electron of trivalent Ce at the Fermi level, which can make an insulator a metal. A partly filled 4f shell has several states in r²SCAN, and a calculation can end in one that is up to 0.1 eV per atom above the lowest."], "values": {"sites": {"Ru": {"isomer_shift_mm_per_s": -0.47, "quadrupole_coupling_mm_per_s": 1.75, "Vzz_1e21_V_per_m2": 22.6, "asymmetry": 0.48, "Vzz_axis": "at 12° to its shortest bond (to Ce)"}}}, "structure": {"cell": {"a": 11.959, "b": 4.867, "c": 4.903, "beta": 107.63}, "sites": [["Ce", "4i", 0.133, 0, 0.3423], ["Ru", "4i", 0.1933, 0, 0.818], ["In", "4i", 0.4212, 0, 0.1892]], "relaxed_in": "r²SCAN", "starting_structure": "a calculated one from the Alexandria database"}, "ground_state": {"method": "r²SCAN", "program": "dft", "energy_above_hull_meV_per_atom": 0, "magnetic_order": "none"}, "notes_on_the_results": {"notes": ["By Löwdin's projections, Ru's d orbitals hold 7.38 electrons, and dxy + dx²−y² − (dxz + dyz)/2 − dz² is +0.20, with z along the axis of Vzz. These counts move charge from anions to cations, so they compare only between sites with like neighbours, and to about 0.03 electron. A positive imbalance makes Vzz more positive, but uneven p orbitals, which aren't counted, often outweigh it."]}, "run_times": {"this_property": ["r²SCAN single point with electric field gradients, 2 runs (6 atoms): 81 s (1,620 k-points) and 2.3 min (3,087 k-points) on 16 vCPUs (Intel Xeon).", "r²SCAN single point (6 atoms, 720 k-points): 2.8 min on 4 vCPUs (Intel Xeon).", "Together these used 70 vCPU-minutes."]}}